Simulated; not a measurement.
{"formula": "La2RhAg", "space_group": "R-3m", "property": "optical response and colour of a metal", "method": {"name": "r²SCAN", "program": "dft", "known_error": "In our tests on 21 metals, its reflectance near 633 nm missed the measured one by 4 percentage points in the median, but by 19 to 28 in copper, TiN and AuAl₂, and in an earlier test by 38 in VN."}, "notes": ["The spectrum is that of independent particles, without local fields or spin–orbit coupling. The free electrons' damping isn't calculated, but taken as 0.1 eV. The transitions between bands are smeared by 0.1 eV, and their lifetimes, which would smooth peaks and dips, are left out.", "A reflectance is a flat surface's at normal incidence, and the colour is that of its mirror reflection in daylight. They and ε are means over polarisations. The film is free-standing and has that mean ε, and the sunlight is AM1.5G. The sphere is far smaller than the wavelength, and a value for a range is a mean over photon energy. The dip is the lowest clear local minimum from 390 to 750 nm, and its place is only rough.", "r²SCAN puts the filled d bands of Ag too high, so any transitions from them begin too low, in a true metal by some tenths of an eV. r²SCAN misplaces the f levels of La, so the transitions from or to them are unreliable.", "The lowest plasmon is taken as the first energy at which ε₁ rises through zero with an ε₂ under 2, or under 5 if that zero is sharp. The strongest peak of energy loss can lie far higher. Over 8 eV ε₁ often grazes zero, so the plasmon can be many eV wide, and another zero could have counted. Its energy hasn't been tested against measurement."], "structure": {"cell": {"a": 4.198, "c": 22.475}, "sites": [["La", "6c", 0, 0, 0.2634], ["Rh", "3a", 0, 0, 0], ["Ag", "3b", 0, 0, 0.5]], "relaxed_in": "r²SCAN", "starting_structure": "a calculated one from the Alexandria database"}, "values": {"unscreened_plasma_energy_of_free_electrons_eV": 3.17, "least_unscreened_plasma_energy_over_polarisations_eV": 2.97, "polarisation_of_plasmon_and_onset": "along c", "lowest_plasmon_eV": 10.64, "interband_onset_eV": null, "reflectance_percent": {"450 nm": 47, "550 nm": 48, "633 nm": 56, "650 nm": 56}, "permittivity_at_633_nm": {"ε1": -3.5, "ε2": 17}, "dip_in_reflectance": {"wavelength_nm": 420, "reflectance_percent": 44}, "interband_ε2": {"0.5 eV": 69, "0.75 eV": 34, "1 eV": 28, "1.25 eV": 27, "1.5 eV": 21, "2 eV": 16, "3 eV": 13, "5 eV": 5.6}, "plasmonic_quality_−ε1/ε2_at_633_nm": 0.2, "colour_CIELAB": {"L*": 76, "a*": 3, "b*": 3, "C*": 5}, "sunlight_absorbed_by_an_opaque_piece_percent": 43, "daylight_through_a_10_nm_film_percent": 30, "width_of_hyperbolic_range_eV": 0.0, "absorption_of_a_small_sphere_in_water_um2_per_um3": {"400 to 700 nm": 18, "700 to 1350 nm": 6.2}, "mean_interband_ε2_from_800_to_2500_nm": 33}, "ground_state": {"method": "r²SCAN", "program": "dft", "energy_above_hull_meV_per_atom": 63, "magnetic_order": "none"}, "notes_on_the_results": {"notes": ["The free electrons' plasma energy is 3.17 eV (3.0 across c and 3.5 along c). The plasmon is given for light polarised along c, where the crystal conducts best. That polarisation's ε₁ first rises through zero at 1.70 eV, but with an ε₂ of 15 that is too damped to count as a plasmon. The lowest zero that is sharp, or has little loss, is the plasmon at 10.64 eV.", "Up to 8 eV, the mean ε₂ of the transitions between bands has local peaks of 6.3 at 4.7 eV and 5.1 at 6.0 eV. For light polarised along c, the ε₂ of the transitions between bands is already over 1 at 0.3 eV, the lowest energy that is looked at, so no onset is given. A clear window, in which it stays under 1 just above the plasmon, is looked for only where the plasmon lies under 5 eV.", "At 633 nm, depending on the polarisation, it reflects 58% across c and 51% along c, a contrast of 7 points.", "Between 0.5 and 5 eV, a small sphere of it in water absorbs with its most prominent peak at 4.28 eV, where its cross-section for each volume is 93 μm² per μm³ and ε is −3.0 + 4.7i. The sphere's plasmon needs ε₁ near −3.5 and a small ε₂.", "From 2.28 eV to 2.46 eV, ε₁ is negative for one polarisation and positive for another, and that is the widest of several such stretches. But to count as hyperbolic it has to be larger in size than ε₂ in both, and no such range is 0.05 eV wide. Within that stretch it comes nearest at 2.36 eV, where ε is 0.61 + 14i across c and −0.73 + 14i along c.", "The remaining notes are on the crystal's structure and ground state.", "The crystal lies 63 meV per atom above another structure of this formula, one built by analogy with a form of La₂CoAg, in space group P2_1/m."]}, "run_times": {"this_property": ["r²SCAN single point with independent-particle optics (4 atoms, 578 k-points, 289-point k-mesh for the optics, 91 bands, k·p interpolation between the k-points): 79 s on 4 vCPUs (Intel Xeon)."]}}